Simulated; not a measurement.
{"material": "amorphous SiO₂/largely crystalline HfO₂ with an oxide layer of 50% Lu and 50% Yb", "family": "dipole layers between amorphous silica and largely crystalline hafnia", "design": {"dopant": "Lu", "codopant": "Yb", "share": 50}, "added_cations_1e14_per_cm2": {"Lu": 3.63, "Yb": 3.63}, "method": "Learned potentials made this structure. NEP89 quenched the two films, and PET-MAD relaxed them, and then, with every mass set to 25 u, melted the middle of the stack at 5000 K, held it at 3200 K for 4.5 ps, cooled it to 1400 K in 9 ps and then to 100 K, and relaxed it. r²SCAN in VASP at 420 eV (PAW, Γ point, dipole correction) then relaxed it for up to 12 steps, towards 0.12 eV/Å. Atoms tagged 0 stayed where the potentials put them, and those tagged 2 moved as one body. A threshold shift is the vacuum step of a blank, which is the same stack with a layer of HfO₂, less this stack's. The learned potential is poor for open 4f shells, so it melted Lu in place of Yb, and only the DFT relaxation tells the two apart. There Yb is trivalent, with its 4f electrons held in the core, so their levels are left out of the gap. Our DFT code has no PAW file of Eu, Gd or Yb with 4f in the core, so VASP calculated these cells. The undoped ones are our DFT code's.", "check_against_measurements": "This method missed its check: for six elements, differences between mean shifts were 0.32 V off, where 0.25 was allowed and predicting no change gives 0.44. That supports a large change's direction, and not its size. The other quantities are unchecked. No measured shift was compared for Lu. No measured shift was compared for Yb.", "limits": "There is no silicon channel, gate metal or fixed charge, and the layer was put at the interface by hand. The potentials have no explicit long-range electrostatics. PET-MAD's energies favour large dipoles more than r²SCAN's do, so it probably exaggerates differences between layers. The slab's free faces can set its gap. The melt's height is fixed by an assumed volume for each oxide, which the added thickness mostly repeats.", "note": "This is one small glass. Its step scatters from glass to glass by 0.6 to 1.2 V, depending on the layer, so only the mean of many is a prediction. A state's shares are of its weight inside VASP's PAW spheres, and another division would give other shares.", "zero_of_the_shifts": "The blank only adds HfO₂ to HfO₂, which should shift nothing, yet its vacuum step lies 0.26 ± 0.05 V from that of the stack with no layer, for an unknown cause. So the zero of these shifts is unsure by about that much, and those from the blank were mostly more negative than the measured ones.", "threshold_shift_of_all_cells_V": {"mean": -0.288, "standard_error": 0.083, "cells": 128, "mean_from_the_stack_with_no_layer": -0.023}, "r2SCAN": {"vacuum_step_hafnia_less_silica_eV": -0.266, "slab_gap_eV": 4.0, "highest_filled_state_shares": {"O": 0.94, "Si": 0.0, "Hf": 0.06, "Yb": 0.0, "Lu": 0.0}, "lowest_empty_state_shares": {"O": 0.32, "Si": 0.08, "Hf": 0.37, "Yb": 0.17, "Lu": 0.06}, "threshold_shift_V": -1.327, "largest_force_left_eV_per_angstrom": 0.485, "dopants": {"Lu": {"effective_coordination_number": 5.41, "oxygen_bond_angstrom": 2.2, "share_of_its_oxygens_on_Si": 0.26, "share_of_its_oxygens_on_Hf": 0.74}, "Yb": {"effective_coordination_number": 4.84, "oxygen_bond_angstrom": 2.188, "share_of_its_oxygens_on_Si": 0.61, "share_of_its_oxygens_on_Hf": 0.5}}, "Si_O_Si_bridges": 41, "oxygens_on_one_Si": 14, "O_O_bonds": 0}, "structure_from_the_learned_potentials": {"cell_angstrom": [10.5, 10.5, 29.0], "elements": "O O O Si O O Si O O Si Si Si O O Si Si O Si O Si O Si Si Si O O Si O Si O O O Si Si O O Si O O Si O O Si O O O O O O O O O O Si O Si Si O O Si O O O O O O O O Si O O O O O O O Hf Hf Hf Hf Hf Hf O Hf O Hf O O O O Hf O Hf O O O Hf O O Hf O O O O O O Hf Hf O O O O Hf Hf O O O O O O O O O O Hf O O O O O Hf Hf Hf Hf O Hf O Hf O O O O O Hf Yb O Yb O O O O O Lu Yb Lu O O Yb O O Lu O O Lu", "tags": "10010000100000111011110111110010001010000100001011110011000110000111010121122221211111121222112222112211111121212121211121222121221122221212122111111111111111111111", "positions_angstrom": [[3.191, 1.613, 12.353], [1.394, 6.51, 7.472], [8.62, 4.161, 5.215], [9.622, 5.886, 10.398], [8.257, 10.079, 8.754], [5.277, 7.773, 5.686], [3.845, 8.242, 6.254], [9.301, 0.424, 6.653], [4.741, 8.508, 10.053], [4.896, 7.31, 8.965], [1.675, 0.043, 8.84], [8.517, 4.153, 8.342], [9.757, 8.275, 7.386], [2.667, 0.768, 7.803], [8.165, 10.31, 10.355], [4.424, 2.294, 11.515], [7.571, 0.746, 13.881], [6.628, 7.547, 6.54], [4.542, 5.998, 9.944], [1.717, 1.184, 11.718], [4.035, 2.05, 9.964], [4.052, 6.409, 14.251], [4.367, 3.67, 6.257], [5.624, 9.009, 11.287], [6.481, 2.633, 9.64], [0.184, 4.799, 10.801], [1.168, 4.217, 11.932], [0.91, 9.173, 14.813], [2.022, 5.938, 6.089], [6.277, 7.185, 8.107], [8.912, 9.076, 11.188], [3.202, 4.806, 6.123], [3.911, 0.792, 6.792], [8.727, 9.536, 7.304], [4.936, 3.866, 11.617], [3.847, 7.892, 7.858], [8.187, 7.899, 12.039], [3.892, 2.138, 5.834], [4.679, 3.568, 7.847], [0.535, 7.675, 8.192], [0.061, 2.708, 6.383], [1.026, 2.622, 11.563], [7.195, 4.681, 5.885], [7.486, 8.92, 6.472], [1.434, 8.998, 8.436], [0.747, 5.16, 5.372], [4.931, 7.447, 15.157], [3.81, 9.864, 6.012], [10.338, 7.043, 9.537], [6.586, 10.172, 10.728], [8.944, 6.481, 11.774], [7.996, 3.341, 13.808], [7.202, 4.192, 7.423], [10.064, 4.243, 6.034], [3.734, 4.981, 15.045], [4.17, 5.3, 11.405], [5.148, 2.332, 8.775], [7.341, 6.294, 5.824], [0.371, 0.977, 8.639], [8.039, 2.022, 14.811], [2.019, 0.231, 10.412], [2.702, 7.331, 5.5], [9.688, 4.899, 7.485], [8.979, 2.593, 8.459], [5.714, 4.137, 5.407], [2.617, 4.862, 11.517], [0.692, 4.605, 13.405], [8.401, 4.984, 9.738], [9.943, 1.676, 7.507], [4.632, 6.162, 12.712], [5.21, 1.019, 7.788], [4.726, 9.471, 12.554], [10.033, 0.855, 23.785], [4.826, 2.166, 14.869], [7.258, 2.129, 16.224], [1.284, 3.248, 21.77], [3.036, 4.665, 22.251], [1.283, 2.002, 23.357], [8.289, 7.247, 23.361], [3.953, 3.2, 16.22], [6.535, 4.666, 22.25], [0.203, 8.289, 16.433], [1.392, 6.75, 19.42], [8.237, 8.935, 19.465], [8.315, 8.235, 13.604], [1.258, 8.754, 19.604], [6.44, 4.536, 19.972], [8.295, 8.496, 21.778], [9.672, 7.658, 18.345], [1.285, 5.776, 21.97], [10.036, 9.911, 22.264], [1.287, 8.497, 21.777], [4.902, 3.311, 19.519], [2.024, 2.862, 16.059], [10.039, 8.544, 23.74], [3.035, 8.545, 23.733], [8.285, 2.0, 23.355], [3.033, 3.298, 23.726], [6.631, 7.767, 11.659], [8.323, 3.295, 19.552], [10.034, 3.296, 23.731], [4.784, 0.527, 21.967], [9.902, 4.623, 20.172], [4.628, 4.608, 17.734], [8.348, 4.828, 18.186], [4.228, 7.25, 18.409], [6.324, 0.797, 17.529], [5.265, 0.44, 14.081], [4.786, 5.78, 21.962], [7.333, 6.213, 15.944], [6.532, 3.297, 23.721], [4.497, 2.092, 17.853], [3.033, 9.914, 22.26], [2.855, 5.779, 18.412], [3.04, 6.103, 23.779], [9.629, 1.539, 15.19], [8.287, 0.523, 21.971], [9.682, 2.381, 18.405], [10.242, 6.602, 15.486], [3.061, 9.464, 20.123], [3.034, 0.857, 23.782], [10.063, 9.693, 20.123], [1.282, 0.525, 21.972], [4.782, 3.253, 21.767], [6.534, 9.914, 22.259], [6.532, 9.828, 20.222], [6.536, 6.103, 23.778], [9.895, 4.127, 15.888], [8.29, 3.248, 21.769], [8.287, 5.776, 21.967], [0.108, 2.58, 16.68], [4.962, 8.697, 19.631], [4.783, 2.003, 23.351], [4.788, 7.249, 23.357], [10.035, 6.101, 23.783], [10.036, 4.663, 22.255], [6.698, 2.104, 19.17], [1.286, 7.248, 23.362], [6.775, 7.555, 19.059], [6.537, 8.545, 23.731], [3.294, 4.508, 19.987], [4.786, 8.502, 21.775], [6.532, 0.856, 23.78], [10.179, 5.665, 18.569], [7.401, 2.623, 11.537], [5.687, 1.601, 12.25], [7.174, 8.286, 15.447], [4.872, 9.834, 17.998], [8.717, 1.151, 11.012], [9.048, 9.214, 15.875], [3.566, 10.084, 14.874], [1.567, 9.279, 17.68], [6.495, 5.83, 17.926], [9.668, 10.15, 14.002], [3.592, 8.722, 16.603], [6.07, 10.101, 15.717], [0.993, 0.162, 12.729], [2.489, 9.146, 13.424], [7.848, 10.165, 18.023], [1.204, 4.698, 17.684], [8.757, 5.296, 14.647], [2.207, 6.918, 16.694], [2.581, 7.067, 13.978], [1.446, 5.324, 15.321]]}, "structure_after_r2SCAN": {"cell_angstrom": [10.5, 10.5, 29.0], "elements": "O O O Si O O Si O O Si Si Si O O Si Si O Si O Si O Si Si Si O O Si O Si O O O Si Si O O Si O O Si O O Si O O O O O O O O O O Si O Si Si O O Si O O O O O O O O Si O O O O O O O Hf Hf Hf Hf Hf Hf O Hf O Hf O O O O Hf O Hf O O O Hf O O Hf O O O O O O Hf Hf O O O O Hf Hf O O O O O O O O O O Hf O O O O O Hf Hf Hf Hf O Hf O Hf O O O O O Hf Yb O Yb O O O O O Lu Yb Lu O O Yb O O Lu O O Lu", "tags": "10010000100000111011110111110010001010000100001011110011000110000111010121122221211111121222112222112211111121212121211121222121221122221212122111111111111111111111", "positions_angstrom": [[3.23, 1.627, 12.312], [1.394, 6.51, 7.472], [8.62, 4.161, 5.215], [9.626, 5.896, 10.358], [8.257, 10.079, 8.754], [5.277, 7.773, 5.686], [3.845, 8.242, 6.254], [9.301, 0.424, 6.653], [4.816, 8.568, 9.978], [4.896, 7.31, 8.965], [1.675, 0.043, 8.84], [8.517, 4.153, 8.342], [9.757, 8.275, 7.386], [2.667, 0.768, 7.803], [8.294, 10.31, 10.352], [4.439, 2.306, 11.445], [7.707, 0.956, 13.512], [6.628, 7.547, 6.54], [4.551, 6.014, 9.895], [1.746, 1.277, 11.682], [3.995, 2.063, 9.912], [4.248, 6.473, 14.102], [4.367, 3.67, 6.257], [5.746, 9.02, 11.194], [6.476, 2.617, 9.646], [0.245, 4.816, 10.616], [1.209, 4.353, 11.818], [0.897, 8.87, 14.291], [2.022, 5.938, 6.089], [6.277, 7.185, 8.107], [9.018, 9.103, 11.266], [3.202, 4.806, 6.123], [3.911, 0.792, 6.792], [8.727, 9.536, 7.304], [4.906, 3.864, 11.564], [3.847, 7.892, 7.858], [8.246, 7.881, 12.058], [3.892, 2.138, 5.834], [4.679, 3.568, 7.847], [0.535, 7.675, 8.192], [0.061, 2.708, 6.383], [1.128, 2.746, 11.532], [7.195, 4.681, 5.885], [7.486, 8.92, 6.472], [1.434, 8.998, 8.436], [0.747, 5.16, 5.372], [5.095, 7.47, 15.06], [3.81, 9.864, 6.012], [10.322, 7.099, 9.54], [6.719, 10.22, 10.745], [9.018, 6.466, 11.774], [8.159, 3.497, 13.586], [7.202, 4.192, 7.423], [10.064, 4.243, 6.034], [3.86, 5.016, 14.819], [4.237, 5.328, 11.362], [5.148, 2.332, 8.775], [7.341, 6.294, 5.824], [0.371, 0.977, 8.639], [8.209, 2.14, 14.541], [2.03, 0.246, 10.409], [2.702, 7.331, 5.5], [9.688, 4.899, 7.485], [8.979, 2.593, 8.459], [5.714, 4.137, 5.407], [2.655, 5.018, 11.477], [0.664, 4.864, 13.236], [8.391, 5.03, 9.706], [9.943, 1.676, 7.507], [4.873, 6.168, 12.597], [5.21, 1.019, 7.788], [4.821, 9.448, 12.43], [10.288, 0.999, 23.343], [4.968, 2.178, 14.693], [7.408, 2.242, 15.936], [1.539, 3.392, 21.327], [3.291, 4.809, 21.809], [1.539, 2.147, 22.915], [8.545, 7.391, 22.918], [4.076, 3.255, 15.964], [6.791, 4.81, 21.808], [0.476, 8.35, 16.116], [1.609, 6.894, 19.0], [8.5, 9.087, 19.052], [8.322, 8.197, 13.616], [1.476, 8.878, 19.216], [6.675, 4.689, 19.578], [8.55, 8.641, 21.336], [9.919, 7.826, 18.05], [1.54, 5.92, 21.528], [10.292, 10.056, 21.821], [1.542, 8.641, 21.335], [5.142, 3.429, 19.169], [2.169, 2.914, 15.691], [10.295, 8.688, 23.298], [3.29, 8.69, 23.291], [8.54, 2.144, 22.913], [3.288, 3.442, 23.284], [6.755, 7.761, 11.469], [8.588, 3.46, 19.157], [10.289, 3.44, 23.289], [5.04, 0.671, 21.524], [10.137, 4.784, 19.71], [4.832, 4.663, 17.399], [8.553, 4.943, 17.78], [4.476, 7.299, 18.126], [6.476, 0.961, 17.221], [5.324, 0.444, 13.896], [5.042, 5.924, 21.52], [7.519, 6.284, 15.666], [6.788, 3.441, 23.279], [4.647, 2.158, 17.594], [3.288, 10.058, 21.817], [3.062, 5.874, 18.104], [3.295, 6.247, 23.337], [9.755, 1.57, 14.886], [8.542, 0.668, 21.529], [9.882, 2.451, 18.067], [10.395, 6.514, 15.684], [3.3, 9.59, 19.692], [3.29, 1.001, 23.34], [10.302, 9.869, 19.693], [1.538, 0.669, 21.53], [5.038, 3.398, 21.325], [6.79, 10.059, 21.817], [6.772, 9.896, 19.796], [6.792, 6.248, 23.336], [10.071, 4.11, 15.592], [8.546, 3.392, 21.327], [8.543, 5.921, 21.525], [0.288, 2.567, 16.34], [5.168, 8.822, 19.216], [5.039, 2.147, 22.909], [5.043, 7.394, 22.915], [10.291, 6.246, 23.341], [10.292, 4.807, 21.813], [6.92, 2.258, 18.797], [1.542, 7.392, 22.919], [7.065, 7.799, 18.255], [6.793, 8.69, 23.289], [3.533, 4.64, 19.636], [5.041, 8.646, 21.333], [6.788, 1.001, 23.337], [10.381, 5.804, 18.039], [7.484, 2.496, 11.562], [5.684, 1.576, 12.131], [7.449, 8.454, 15.756], [5.069, 9.938, 17.607], [8.908, 1.156, 10.912], [9.354, 9.353, 15.675], [3.618, 10.083, 14.636], [1.797, 9.4, 17.284], [6.668, 5.882, 17.556], [9.697, 10.136, 13.714], [3.798, 8.758, 16.303], [6.297, 10.185, 15.408], [1.023, 0.289, 12.696], [2.576, 9.159, 13.114], [7.996, 10.256, 17.583], [1.492, 4.775, 17.335], [8.951, 5.42, 14.443], [2.435, 7.017, 16.357], [2.807, 7.124, 13.716], [1.635, 5.346, 15.114]]}, "run_times": ["melt and quench of 2 cells with the learned potential PET-MAD, 64 runs (164 atoms): 2,031 to 5,452 s each on 4 vCPUs (AMD EPYC, Intel Xeon).", "r²SCAN relaxation in VASP, 128 runs (164 atoms): 2,058 to 8,592 s each on 16 vCPUs (AMD EPYC, Intel Xeon).", "HSE06 single point in VASP, 4 runs (164 atoms): 1,301 to 2,022 s each on 16 vCPUs (AMD EPYC, Intel Xeon)."]}